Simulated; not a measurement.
{"formula": "K2HBO2", "space_group": "Cmc2_1", "property": "Bader charges", "method": {"name": "r²SCAN, with Bader's analysis of the density", "program": "our DFT code", "known_error": "In our tests on over 100 crystals, our DFT code's and VASP's mean charges of an element differed by 0.01 e in the median, and by about 0.3 e at most, in perchlorates, where our DFT code's match a calculation with all the electrons."}, "notes": ["A Bader charge is not an oxidation state: in a salt it's usually smaller, and in an alloy it also counts how the atoms share the space.", "Our own script averages the atoms' charges, and gives any maximum of the density on a bond between two like atoms of a non-metal or metalloid to those atoms.", "The remaining notes are on the crystal's structure and ground state.", "The gap in r²SCAN is typically 20 to 30% too narrow, by our tests."], "values": {"mean_charges_e": {"K": 0.85, "H": -0.71, "B": 2.24, "O": -1.61}, "mean_basin_volumes_Å3": {"K": 20.2, "H": 9.1, "B": 2.4, "O": 19.7}}, "structure": {"cell": {"a": 11.071, "b": 5.803, "c": 5.676}, "sites": [["K", "8b", 0.1501, 0.2466, 0], ["H", "4a", 0, 0.4352, 0.3127], ["B", "4a", 0, 0.2762, 0.4677], ["O", "8b", 0.1114, 0.2075, 0.5304]], "relaxed_in": "r²SCAN", "starting_structure": "a calculated one from the Alexandria database"}, "ground_state": {"method": "r²SCAN", "program": "our DFT code", "energy_above_hull_meV_per_atom": 54, "magnetic_order": "none"}, "run_times": {"this_property": ["Our DFT code, r²SCAN single point with Bader charges (12 atoms, 240 k-points): 28 s on 4 vCPUs (Intel Xeon)."]}}